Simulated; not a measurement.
{"property": "XPS core-level shifts at a defect", "host": "4H-SiC", "formula": "SiC", "space_group": "P6_3mc", "defect": "Be on a site of Si next to F on a site of C", "symbol": "Be_Si–F_C(+1)", "charge": 1, "series": ["Core-level shifts of F in 4H-SiC", "Core-level shifts of Be in 4H-SiC", "Core-level shifts of the host's atoms around a guest on a site of Si next to F on a site of C in 4H-SiC"], "method": "Every value is calculated by DFT, and not measured, in the plane-wave PAW program VASP 6.6.1. The cell has 160 sites, on a lattice from r²SCAN in our DFT code, with one mean-value k-point, a cutoff of 410 eV and the PAW files Be_GW, C, F and Si_GW. The start is the lowest state of this charge in an earlier search of many sites, shapes and spins, in r²SCAN and HSE06. Its relaxation is in the meta-GGA r²SCAN, as a closed shell. That state's bonds, charges and core levels are used to choose at most three atoms, within 5.5 Å of the defect. On that structure, r²SCAN, the screened hybrid HSE06 and the GGA PBEsol give each one's binding energy as the difference of two total energies (ΔSCF), without and with a whole core hole. Its electron leaves the cell, the valence electrons relax, and the atoms and the other core electrons are held. The hole has no spin, and there is no spin–orbit coupling. Such an energy holds a constant of the PAW file, so only its shift is given, from a reference in the same supercell. Our own code aligns each cell with the perfect one by its far atoms' core levels, and takes out the potential of a charged defect's images, as Kumagai and Oba's point charges (Phys. Rev. B 89, 195205) in the crystal's calculated static permittivity. Bader charges are from critic2, with the smooth valence density summed in the whole density's basins, so they can differ from all-electron ones. The warm-ups start from neutral atoms' density, which in a charged cell draws a harmless warning from VASP's mixer (BRMIX).", "definitions": "A positive shift is to a higher binding energy. It's that between two peaks of one sample, with one Fermi level, in the limit of few defects. A defect that moves the Fermi level also moves all the peaks together, which isn't counted. A charged defect's own potential is counted, with no screening by free carriers or by a nearby defect of the other sign. The initial-state part is from the Kohn–Sham core level in the ground state, and the screening part is the rest, which is negative where the electrons screen the hole better than at the reference. The final state is the one that an SCF with a closed shell reached, and there are no satellites, widths or intensities. Few atoms lie beside a dilute defect, so a shift doesn't show that its peak could be seen. A small v is a vacancy.", "lab_check": "This method missed its lab check, whose mark was a mean miss of 25%. On 36 shifts of a host's atom with one or two known bonds changed, r²SCAN's mean miss was 0.63 eV, or 56% of the measured shifts' mean size (59% in HSE06 and 52% in PBEsol). Of the 34 that were measured at 0.3 eV or more, it gave 33 the right sign and 1 almost no shift, but it gave the smaller shift of Si–H in silicon the wrong sign. All are lines of O, C, Si, Ge or As, so no metal's line was checked, and none was measured at a lone defect in a bulk crystal. They are of the same bond at a surface, at an interface or in a film, where its strain, screening and charge differ. Our shift was too large in 13 of the 14 where our defect was charged (mostly O–H), and too small in 15 of the 22 where it was neutral. On 6 shifts between two forms of a guest, mostly in heavily doped or implanted samples, r²SCAN's mean miss was 2.55 eV (89%), with every sign right. Most of that miss is from two shifts in SiO₂ between forms of opposite charge, which it made about 2.5 times too large.", "known_error": "In our tests in r²SCAN, a cell about twice as large moved 35 shifts at 16 charged defects by a mean 0.02 eV (1.5% of their mean size) and at most 0.08, and 12 shifts at 6 neutral ones by a mean 0.04 eV (6%) and at most 0.15, at a deep defect in silicon. A cutoff of 600 eV with harder PAW files for the light elements moved 20 shifts by a mean 0.01 eV (0.7%). Like atoms' core levels in the perfect cells differ by up to 0.04 eV, and mostly by under 0.01, so a shift of under 0.1 eV means little. Searching 61 defects again, with three times the random moves, found a lower state at 7 of their 183 stable charges (4%).", "notes": ["For Be 1s, r²SCAN's initial-state shifts are rough, and so are its screening parts. The whole shifts aren't affected."], "lines": [{"line": "F 1s", "atom": "F1", "which": "the defect's own F", "neighbours_in_r²SCAN": "2 Si at 1.91 to 1.92 Å", "Bader_charge_in_r²SCAN_e": -0.94, "against": "the line of F_C(+1) in the same crystal", "shift_eV": {"r²SCAN": 0.27, "HSE06": 0.28, "PBEsol": 0.2}, "agreement_between_methods": "The three methods agree on the sign. They span 0.08 eV, or 32% of their mean size.", "parts_in_r²SCAN_eV": {"initial_state": 0.51, "screening": -0.24}, "alignment_and_images_included_in_r²SCAN_eV": -0.1, "reference_sites_in_r²SCAN": [{"neighbours": "2 Si at 1.79 to 1.80 Å", "Bader_charge_e": -0.99}]}, {"line": "Be 1s", "atom": "Be2", "which": "the defect's own Be", "neighbours_in_r²SCAN": "3 C at 1.79 to 1.80 Å", "Bader_charge_in_r²SCAN_e": 1.64, "against": "the line of Be_Si(-2) in the same crystal", "shift_eV": {"r²SCAN": 1.79, "HSE06": 1.82, "PBEsol": 1.77}, "agreement_between_methods": "The three methods agree on the sign. They span 0.05 eV, or 3% of their mean size.", "alignment_and_images_included_in_r²SCAN_eV": 0.99, "reference_sites_in_r²SCAN": [{"neighbours": "4 C at 1.90 to 1.91 Å", "Bader_charge_e": 1.64}]}, {"line": "C 1s", "atom": "C5", "which": "the C whose bonds the defect changes most, or one of several such, which is on or near a site of its own, 1.8 Å from the nearest part of the defect", "neighbours_in_r²SCAN": "1 Be at 1.80 Å and 3 Si at 1.84 to 1.85 Å", "Bader_charge_in_r²SCAN_e": -2.78, "against": "the line of C on the same kind of site in the perfect crystal", "shift_eV": {"r²SCAN": -0.48, "HSE06": -0.48, "PBEsol": -0.43}, "shift_from_the_mean_line_of_all_its_sites_eV": {"r²SCAN": -0.51, "HSE06": -0.51, "PBEsol": -0.46}, "agreement_between_methods": "The three methods agree on the sign. They span 0.05 eV, or 11% of their mean size.", "parts_in_r²SCAN_eV": {"initial_state": -0.5, "screening": 0.02}, "alignment_and_images_included_in_r²SCAN_eV": 0.23, "reference_sites_in_r²SCAN": [{"is_this_atom's": true, "share": 0.5, "neighbours": "4 Si at 1.88 to 1.90 Å", "Bader_charge_e": -2.73, "shift_from_the_mean_eV": -0.03}, {"share": 0.5, "neighbours": "4 Si at 1.89 Å", "Bader_charge_e": -2.73, "shift_from_the_mean_eV": 0.03}]}], "structure_in_r²SCAN": {"shape": "One F lies 0.31 Å from a 4-fold site of C, with 2 Si at 1.91 to 1.92 Å. One Be lies 0.40 Å from a 4-fold site of Si, with 3 C at 1.79 to 1.80 Å. Those two atoms are 2.52 Å apart. The site of C that holds F is of kind 2 of 2, which has 4 Si at 1.89 Å in the perfect crystal. The site of Si that holds Be is of kind 2 of 2, which has 4 C at 1.89 to 1.90 Å in the perfect crystal.", "largest_force_eV_per_Å": 0.03, "triplet_above_the_closed_shell_at_this_structure_and_k_point_eV": 2.31, "nearest_and_most_shifted_atoms": {"columns": "atom, x, y and z (Å from the defect's middle), Bader charge (e), and initial-state shift (eV; Be 1s, C 1s, F 1s and Si 2p) from its own site in the perfect crystal, or for one of the defect's own atoms from its reference", "rows": ["F1 1.056 -0.608 -0.319 -0.94 +0.51", "C3 -2.269 -0.461 -0.447 -2.77 -0.48", "C4 -0.734 2.194 -0.447 -2.77 -0.46", "C5 -0.738 0.426 2.079 -2.78 -0.50", "Si6 2.512 0.494 0.257 +2.77 +1.53", "Si7 0.827 -2.423 0.258 +2.77 +1.52", "Si8 0.805 -0.466 -2.805 +2.67 +1.44", "Si9 -2.253 3.076 0.173 +2.72 +0.05", "Si10 -3.795 0.410 0.171 +2.72 +0.04", "C11 2.357 -3.131 -0.455 -2.73 +0.66", "C12 3.892 -0.478 -0.454 -2.73 +0.67", "Si13 -2.248 -0.455 2.694 +2.74 +0.00", "Si14 -0.730 2.174 2.695 +2.74 +0.00", "C15 2.352 0.416 2.078 -2.73 +0.58", "C16 0.814 -2.245 2.078 -2.73 +0.58", "C17 2.325 2.168 -0.458 -2.72 +0.70", "C18 2.366 -1.367 -2.977 -2.74 +0.81", "C19 -0.717 -3.098 -0.457 -2.72 +0.70", "C20 0.805 1.329 -2.973 -2.74 +0.74", "C21 -0.749 -1.364 -2.972 -2.74 +0.74"]}, "references": {"Be_Si(-2)": "One Be lies on a 4-fold site of Si, with 4 C at 1.90 to 1.91 Å. The site of Si that holds Be is of kind 2 of 2, which has 4 C at 1.89 to 1.90 Å in the perfect crystal.", "F_C(+1)": "One F lies 0.86 Å from a 4-fold site of C, with 2 Si at 1.79 to 1.80 Å. The site of C that holds F is of kind 2 of 2, which has 4 Si at 1.89 Å in the perfect crystal."}, "primitive_cell_Å": ["3.0779 0.0000 0.0000", "-1.5390 2.6655 0.0000", "0.0000 0.0000 10.0772"], "supercell_matrix": [[0, 4, 0], [2, -1, -1], [-5, -2, 0]], "nearest_image_Å": 12.3}, "run_times": ["r²SCAN relaxation in VASP, with core levels and a triplet's single point, 3 runs (160 atoms): 433 to 634 s each on 16 vCPUs (AMD EPYC, Intel Xeon).", "r²SCAN relaxation of the perfect cell in VASP, with core levels and Bader charges (160 atoms): 369 s on 16 vCPUs (AMD EPYC).", "r²SCAN single point in VASP, and its Bader charges in critic2, 4 runs (160 atoms): 175 to 228 s each on 16 vCPUs (AMD EPYC, Intel Xeon).", "r²SCAN single points without a core hole and with each, in VASP, from a semilocal warm-up, 4 runs (160 atoms): 388 to 962 s each on 16 vCPUs (AMD EPYC).", "HSE06 single point without a core hole, in VASP, from a semilocal warm-up, 4 runs (160 atoms): 336 to 709 s each on 16 vCPUs (AMD EPYC, Intel Xeon).", "HSE06 single point with a core hole, in VASP, from a semilocal warm-up, 7 runs (160 atoms): 361 to 832 s each on 16 vCPUs (AMD EPYC).", "PBEsol single points without a core hole and with each, in VASP, from a semilocal warm-up, 4 runs (160 atoms): 192 to 447 s each on 16 vCPUs (AMD EPYC, Intel Xeon).", "PBEsol single point without a core hole, in VASP, from a semilocal warm-up (160 atoms): 72 s on 16 vCPUs (AMD EPYC)."]}